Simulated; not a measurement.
{"formula": "Lu2HgO4", "space_group": "C2/m", "property": "electric field gradients and quadrupole couplings", "method": {"name": "r²SCAN", "program": "dft", "known_error": "These runs use's own PAW data, which differ from the ground state's."}, "notes": ["The gradients are for atoms at rest. Vzz is the tensor's principal value of largest size. A coupling is the size of eQVzz/h, for the isotope's tabulated quadrupole moment Q (Stone, IAEA, INDC(NDS)-0833, 2021). A site's number counts its element's sites in the structure's order.", "Spin–orbit coupling is left out, which can move the gradients at and beside Lu and Hg. In our tests it moved some heavy elements' by next to nothing, and Bi's in Bi₂Se₃ by over half.", "We haven't compared a gradient at Hg with measurement, so the known error doesn't cover it.", "The remaining notes are on the crystal's structure and ground state.", "The gap in r²SCAN is typically 20 to 30% too narrow, by our tests."], "caution": "Some of these results are doubtful; see the notes after them.", "structure": {"cell": {"a": 13.432, "b": 3.504, "c": 9.986, "beta": 123.26}, "sites": [["Lu", "4i", 0.1192, 0, 0.4637], ["Lu", "4i", 0.3412, 0, 0.1979], ["Hg", "4i", 0.3872, 0, 0.839], ["O", "4i", 0.0829, 0, 0.6524], ["O", "4i", 0.2656, 0, 0.3879], ["O", "4i", 0.298, 0, 0.9467], ["O", "4i", 0.4655, 0, 0.7178]], "relaxed_in": "r²SCAN", "starting_structure": "a calculated one, made by putting other elements into a structure from the Materials Project or the Crystallography Open Database and relaxing it with the learned potential PET-OMat"}, "values": {"sites": {"Lu1": {"Vzz_1e21_V_per_m2": -2.32, "asymmetry": 0.83, "isotope": "175Lu", "quadrupole_coupling_size_MHz": 195, "highest_NQR_line_MHz": 38.8}, "Lu2": {"Vzz_1e21_V_per_m2": 22.7, "asymmetry": 0.19, "isotope": "175Lu", "quadrupole_coupling_size_MHz": 1916, "highest_NQR_line_MHz": 409}, "Hg": {"Vzz_1e21_V_per_m2": -61.8, "asymmetry": 0.19, "Vzz_axis": "towards a neighbouring O", "isotope": "201Hg", "quadrupole_coupling_size_MHz": 578, "highest_NQR_line_MHz": 291}, "O1": {"Vzz_1e21_V_per_m2": 0.83, "asymmetry": 0.61, "isotope": "17O", "quadrupole_coupling_size_MHz": 0.512, "highest_NQR_line_MHz": 0.144}, "O2": {"Vzz_1e21_V_per_m2": 1.04, "asymmetry": 0.6, "isotope": "17O", "quadrupole_coupling_size_MHz": 0.645, "highest_NQR_line_MHz": 0.182}, "O3": {"Vzz_1e21_V_per_m2": 11.3, "asymmetry": 0.15, "isotope": "17O", "quadrupole_coupling_size_MHz": 6.98, "highest_NQR_line_MHz": 2.08}, "O4": {"Vzz_1e21_V_per_m2": 11.4, "asymmetry": 0.04, "isotope": "17O", "quadrupole_coupling_size_MHz": 7.03, "highest_NQR_line_MHz": 2.11}}}, "ground_state": {"method": "r²SCAN", "program": "dft", "energy_above_hull_meV_per_atom": 17, "magnetic_order": "none"}, "notes_on_the_results": {"notes": ["Where the asymmetry is near 1, Vzz's sign and axis say little."]}, "run_times": {"this_property": ["r²SCAN single point with electric field gradients (14 atoms, 225 k-points): 24 s on 4 vCPUs (Intel Xeon)."]}}